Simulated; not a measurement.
{"series": "The intrinsic stacking fault on (1 1 1) in zinc-blende Al(1−x)In(x)As", "what_changes": "the composition", "about": "These values are gathered from the members' own records, and the series may have further members that aren't given here. A pair of members is compared in the methods that have both. The methods disagree on it if two put it in opposite orders, each by more than any stated margin, and it's otherwise too close to tell if one is within that margin. Signs are counted likewise. A percentage is null where the mean size is within the margin. Agreement between methods doesn't show that they're right.", "quantities": [{"quantity": "the fault's energy, in mJ/m²", "methods_and_checks": ["r²SCAN relaxed a member in our DFT code, with plane waves and PAW, and any other functional is a single point on that structure, scaled to its own volume but for HSE06 and TASK. The changes from the pure host missed their check against six measured alloys, of Cu, Ag, Ni and Ge. All fell, as measured, but five fell too far, and the median error was 91% (19 mJ/m²). In Cu that can take the energy below zero, where the measured ones stay positive. The one semiconductor was GeSi, whose measured change is within its own error. Real alloys needn't be random."], "members": [{"member": "x = 0", "r2SCAN": 26.0, "HSE06": 22.5, "PBEsol": 17.0, "r2SCAN in VASP": 24.9}, {"member": "x = 0.25", "note": "Its 3 quasirandom cells span 1.2 mJ/m².", "r2SCAN": 25.2, "HSE06": 22.1, "PBEsol": 19.6}, {"member": "x = 0.5", "note": "Its 3 quasirandom cells span 1.2 mJ/m².", "r2SCAN": 25.0, "HSE06": 22.2, "PBEsol": 22.4}, {"member": "x = 0.75", "note": "Its 3 quasirandom cells span 2.2 mJ/m².", "r2SCAN": 26.3, "HSE06": 23.7, "PBEsol": 26.4}], "agreement": {"margin": 3.0, "all methods": {"on_each_member's_sign": {"agree": 4, "disagree": 0}, "on_each_pair's_order": {"agree": 0, "disagree": 0, "too_close_to_tell": 6}}, "HSE06 against r2SCAN": {"on_each_member's_sign": {"agree": 4, "disagree": 0}, "on_each_pair's_order": {"agree": 0, "disagree": 0, "too_close_to_tell": 6}, "mean_difference": -3.0, "mean_absolute_difference_as_percent_of_the_mean_size": 11.7, "mean_absolute_difference_in_changes_between_members_as_percent_of_their_mean_size": null}, "PBEsol against r2SCAN": {"on_each_member's_sign": {"agree": 4, "disagree": 0}, "on_each_pair's_order": {"agree": 0, "disagree": 0, "too_close_to_tell": 6}, "mean_difference": -4.28, "mean_absolute_difference_as_percent_of_the_mean_size": 16.9, "mean_absolute_difference_in_changes_between_members_as_percent_of_their_mean_size": null}}}]}